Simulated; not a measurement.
{"formula": "Mn3CoP2", "space_group": "Pmc2_1", "property": "relaxed structure and formation energy", "method": {"name": "r²SCAN", "program": "dft", "known_error": "On magnetic metals in our tests, it missed measured formation enthalpies by 0.08 eV per atom and volumes by 2% on average. Its competing phases and elements may have used any of our builds. Put on one zero, their energies agreed within 0.13 meV per atom in nine of ten, but about one magnetic run in fifty ended in another state."}, "notes": ["A learned potential took the relaxation's first steps, and DFT finished it. No distortion of lower symmetry was looked for, except any that an order of spins or orbitals brings, so the crystal may be unstable against one.", "The hull is built from a list of measured and predicted phases of these elements, in the same method. Most of those were relaxed by a learned potential and then loosely by DFT, which in a few left the potential's cell as it was.", "In our tests the cohesive energies of 22 transition metals missed by 0.4 eV per atom on average, and a compound carries its elements' errors in proportion.", "A label such as Mn1 counts that element's sites, in the structure's order.", "Our list of phases has no other structure of this formula, so none was compared.", "r²SCAN puts the magnetic metals Cr, Fe and Co too low in energy beside many of their compounds, so one that has been made can seem unstable, most of all where that element is among its competing phases. In our tests, the formation energies of CoSb, Co₂P, Zr₂Co, HfCo₂, FeGe, FeSi and Cr₃Si lay about 0.1 to 0.2 eV per atom above measured ones, but those of Pt's alloys with Cr or Fe (CrPt₃, FePt, FePt₃ and Fe₃Pt) lay about as far below.", "r²SCAN can give a metal moments that are too large, or that the real one lacks, and can choose the wrong order.", "r²SCAN's large moments on Mn made several metals' volumes over 5% too large in our tests."], "caution": "Some of these results are doubtful; see the notes after them.", "values": {"formation_energy_eV_per_atom": -0.58, "energy_above_hull_meV_per_atom": 17, "cohesive_energy_eV_per_atom": 4.11, "band_gap_eV": 0.0, "states_at_fermi_level_per_eV_per_atom": 0.1, "unenhanced_sommerfeld_coefficient_mJ_per_K2_per_mol_of_atoms": 0.23, "density_g_per_cm3": 6.7, "volume_Å3_per_atom": 11.79, "magnetic_order": "antiferromagnetic", "kind_of_order_is_decided_in_this_method": false, "net_moment_μB_per_formula_unit": 0.0, "dimensions_of_bonding": 3, "is_polar": true, "nearest_neighbours_Å": {"Co–P": 2.18, "Mn–P": 2.22}, "neighbours": {"Mn1": "5 P (1 at 2.51, 2 at 2.53 and 2 at 2.55 Å), 4 Mn (1 at 2.69, 1 at 2.73 and 2 at 2.91 Å) and 4 Co (2 at 2.69 and 2 at 2.74 Å) [1 more P at 3.33 Å]", "Mn2": "4 P (3 at 2.22 and 1 at 2.24 Å), 6 Mn (1 at 2.69, 2 at 2.72 and 3 at 2.73 Å) and 2 Co at 2.69 Å [MnP₄ tetrahedron, angles 100 to 118°]", "Mn3": "5 P (3 at 2.52 and 2 at 2.57 Å), 6 Mn (2 at 2.72, 2 at 2.73 and 2 at 2.91 Å) and 2 Co at 2.73 and 2.74 Å [1 more P at 3.35 Å]", "Co": "4 P (1 at 2.18, 2 at 2.23 and 1 at 2.24 Å) and 8 Mn (4 at 2.69, 1 at 2.73 and 3 at 2.74 Å) [CoP₄ tetrahedron, angles 101 to 118°]", "P1": "7 Mn at 2.22 to 2.57 Å and 2 Co at 2.23 Å", "P2": "2 Co at 2.18 and 2.24 Å and 7 Mn (2 at 2.22 and 5 at 2.52 to 2.55 Å)"}, "shortest_distances_of_other_pairs_Å": {"Co–Co": 3.57}, "lowest_mixture_of_other_formulas": [{"formula": "Mn2P", "space_group": "Pnma", "share_of_atoms": 0.5, "formation_energy_eV_per_atom": -0.553, "structure_is_by_analogy": true}, {"formula": "MnCoP", "space_group": "Pnma", "share_of_atoms": 0.5, "formation_energy_eV_per_atom": -0.642, "structure_is_from": "the Materials Project"}], "energy_above_that_mixture_meV_per_atom": 17}, "structure": {"cell": {"a": 3.566, "b": 6.653, "c": 5.965}, "sites": [["Mn", "2a", 0, 0.079, 0], ["Mn", "2a", 0, 0.3131, 0.3672], ["Mn", "2b", 0.5, 0.4225, 0.0433], ["Co", "2b", 0.5, 0.1826, 0.6715], ["P", "2a", 0, 0.374, 0.7374], ["P", "2b", 0.5, 0.1236, 0.3021]], "relaxed_in": "r²SCAN", "before_relaxation": {"source": "a guess, made by putting other elements into another crystal's structure, and relaxing or resizing it with learned potentials", "space_group": "Pmc2_1", "cell": {"a": 3.556, "b": 6.761, "c": 6.011}, "sites": [["Mn", "2a", 0, 0.0822, 0], ["Mn", "2a", 0, 0.3136, 0.3686], ["Mn", "2b", 0.5, 0.4232, 0.0429], ["Co", "2b", 0.5, 0.1842, 0.6612], ["P", "2a", 0, 0.3696, 0.7448], ["P", "2b", 0.5, 0.1167, 0.2939]]}}, "notes_on_the_results": {"notes": ["The states at the Fermi level are averaged over about 0.1 eV. Its bands overlap so little that this average may be what gives it most of them, so they and the Sommerfeld coefficient are only rough.", "Through its 5 P, Mn1 shares edges with 8 Mn and 4 Co, and corners with 14 Mn (Mn–P–Mn 118 to 142°) and 2 Co. Through its 4 P, Mn2 shares edges with 6 Mn and 2 Co, and corners with 12 Mn (Mn–P–Mn 107 to 142°) and 4 Co. Through its 5 P, Mn3 shares edges with 10 Mn and 2 Co, and corners with 10 Mn (Mn–P–Mn 135 to 138°) and 6 Co. Through its 4 P, Co shares edges with 8 Mn, and corners with 12 Mn and 4 Co (Co–P–Co 106 to 121°).", "The formation energy is relative to antiferromagnetic δ-Mn (lower in r²SCAN than its usual form), ferromagnetic fcc Co (lower in r²SCAN than its usual form) and black P (measured enthalpies usually start from red P or else from white P, which lies higher).", "The Mn₂P in the mixture lies 18 meV per atom below a measured form, which is in space group P-62m (COD 1539073).", "The relaxed crystal is itself among the listed phases, one built by analogy with a form of Mn₃NiP₂.", "The magnetic order is undecided, since the runs disagree on how the lowest states rank.", "Against the structure on which the magnetic orders were first compared, the lowest one's relaxation strains the crystal by up to 3.5% and shifts atoms by up to 0.09 Å.", "Any gap is under 0.05 eV, as the valence and conduction bands touch or nearly do.", "Its bands, in r²SCAN, touch or overlap only slightly, and that functional can close a real gap."]}, "run_times": {"relaxation_and_ground_state": ["The learned potential PET-OMat, first guess at the structure, which DFT may not use (12 atoms): 8 s on 4 vCPUs (Intel Xeon).", "r²SCAN single point (12 atoms, 72 k-points, spin-polarised): 18 s on 4 vCPUs (AMD EPYC).", "r²SCAN single point, 42 runs (spin-polarised): from 11 s (12 atoms, 320 k-points, light settings) to 85 s (24 atoms, 160 k-points, light settings) on 16 vCPUs (AMD EPYC), summing to 19 min.", "r²SCAN relaxation, 7 runs (spin-polarised): from 32 s (12 atoms, 280 k-points, 8 steps) to 72 s (12 atoms, 270 k-points, 12 steps) on 16 vCPUs (AMD EPYC), summing to 5.2 min.", "r²SCAN single point with band energies, 2 runs (24 atoms, 324 k-points, spin-polarised): 36 s (bands at 14 k-points) and 2.0 min (bands at 158 k-points) on 16 vCPUs (AMD EPYC).", "Together these used 7.3 vCPU-hours."]}}